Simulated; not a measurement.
{"series": "CH3C(C)CHCC* → CH3C(C)CHC* + C* on Ru(0001)", "what_changes": "the layer that covers the face", "about": "These values are gathered from the members' own records, and the series may have further members that aren't given here. A pair of members is compared in the methods that have both. The methods disagree on it if two put it in opposite orders, each by more than any stated margin, and it's otherwise too close to tell if one is within that margin. Signs are counted likewise. A percentage is null where the mean size is within the margin. Agreement between methods doesn't show that they're right.", "quantities": [{"quantity": "the top above the reactants, in eV", "methods_and_checks": ["Plane-wave PAW DFT. rev-vdW-DF2 made the structures and vibrations, from starts that learned potentials proposed, and r²SCAN+rVV10, optB88-vdW and RPBE are single points on those structures. optB88-vdW is close kin to rev-vdW-DF2, so their agreement shows little. RPBE has no dispersion, so it binds large fragments too weakly, to the slab and to each other. A star marks what is adsorbed. Energies are electronic, with no zero-point energy unless they say so. PET-MAD ran with D3 dispersion. A covered cell keeps its whole layer, and no barrier to getting through that is counted. Against 15 barriers of small molecules on Ru, Rh, Ir and NiAl, derived from measurements (three are those of functionals that match molecular beams, one of them RPBE), the mean absolute error was 0.41 eV (46% of the mean size) in rev-vdW-DF2, 0.50 (55%) in r²SCAN+rVV10, 0.35 (39%) in optB88-vdW and 0.16 (18%) in RPBE. On average rev-vdW-DF2 put the 7 from the gas 0.56 eV (77%) too low, the 5 splittings on the surface 0.29 eV (31%) too low and the 3 recombinations 0.28 eV (22%) too high. In rev-vdW-DF2, 29 differences between them of over 0.2 eV (0.87 on average) were 58% off, and 86% had the right sign. So rev-vdW-DF2 missed our pass mark (0.2 eV and 25%, with differences under 50% off and 85% right in sign). RPBE met it. Trends between faces are barely tested. No measured case had a halogen, a precursor or a large ligand, or was on Mo or a silicide. That check is of clean faces. Among spectators only two values were checked, water's binding among O on Ru and CO's barrier to burning among O on Rh (with 0.44 of a layer, against the measured 0.5), and the mean absolute error was 0.18 eV (20% of the mean size) in rev-vdW-DF2, 0.33 (37%) in r²SCAN+rVV10, 0.18 (21%) in optB88-vdW and 0.27 (30%) in RPBE. These are too few for a pass."], "members": [{"member": "none", "rev-vdW-DF2": 1.14, "r²SCAN+rVV10": 1.27, "optB88-vdW": 1.12, "RPBE": 0.96}, {"member": "O*, 12 in the cell, or 11.8 a nm²", "rev-vdW-DF2": 1.81, "r²SCAN+rVV10": 1.9, "optB88-vdW": 1.9, "RPBE": 1.86}], "agreement": {"margin": 0.05, "all methods but RPBE": {"on_each_member's_sign": {"agree": 2, "disagree": 0}, "on_each_pair's_order": {"agree": 1, "disagree": 0}}, "all methods": {"on_each_member's_sign": {"agree": 2, "disagree": 0}, "on_each_pair's_order": {"agree": 1, "disagree": 0}}, "r²SCAN+rVV10 against rev-vdW-DF2": {"on_each_member's_sign": {"agree": 2, "disagree": 0}, "on_each_pair's_order": {"agree": 1, "disagree": 0}, "mean_difference": 0.11, "mean_absolute_difference_as_percent_of_the_mean_size": 7.5, "mean_absolute_difference_in_changes_between_members_as_percent_of_their_mean_size": 6.0}, "optB88-vdW against rev-vdW-DF2": {"on_each_member's_sign": {"agree": 2, "disagree": 0}, "on_each_pair's_order": {"agree": 1, "disagree": 0}, "mean_difference": 0.035, "mean_absolute_difference_as_percent_of_the_mean_size": 3.7, "mean_absolute_difference_in_changes_between_members_as_percent_of_their_mean_size": 16.4}, "RPBE against rev-vdW-DF2": {"on_each_member's_sign": {"agree": 2, "disagree": 0}, "on_each_pair's_order": {"agree": 1, "disagree": 0}, "mean_difference": -0.065, "mean_absolute_difference_as_percent_of_the_mean_size": 7.8, "mean_absolute_difference_in_changes_between_members_as_percent_of_their_mean_size": 34.3}}}]}